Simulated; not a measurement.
{"formula": "Zr3TiO8", "space_group": "I-42m", "property": "point defect", "of": {"defect": "N on O's site", "site": ["O", "8i", 0.2222, 0.2222, 0.4085]}, "method": {"name": "HSE06 supercell at one k-point, with the atoms held where r²SCAN left them after a search in PBEsol, and corrected for its size", "program": "VASP 6.6.1, with our DFT code for the band gap and the permittivities, and pydefect 0.10.1 for the correction", "known_error": "Only two deep acceptors' levels were checked, which were 0.06 and 0.13 eV deeper than measured."}, "notes": ["Only the nearest neighbours are listed, so longer bonds may be left out.", "In such a compound of Ti, HSE06's gap may be too wide as well as too narrow, and the levels' depths err with it.", "The remaining notes are on the crystal's structure and ground state.", "In a wide-gap oxide of Ti, V, Nb, Ta, Mo or W, the gap in r²SCAN is typically 0 to 15% below the measured edge of absorption, by our tests."], "caution": "Some of these results are doubtful; see the notes after them.", "structure": {"cell": {"a": 5.041, "c": 10.462}, "sites": [["Zr", "2a", 0, 0, 0], ["Zr", "4d", 0, 0.5, 0.25], ["Ti", "2b", 0, 0, 0.5], ["O", "8i", 0.2073, 0.2073, 0.1572], ["O", "8i", 0.2222, 0.2222, 0.4085]], "relaxed_in": "r²SCAN", "starting_structure": "a calculated one from the Materials Project"}, "values": {"host_band_gap_eV": 5.13, "stable_charges": null, "transition_levels": [{"charges": "+3/-1", "above_valence_band_eV": null, "below_conduction_band_eV": null}]}, "ground_state": {"method": "r²SCAN", "program": "our DFT code", "energy_above_hull_meV_per_atom": 22, "magnetic_order": "none"}, "notes_on_the_results": {"notes": ["Charges from +3 to −1 were calculated, in a supercell of 60 atoms whose images lie 9.5 Å apart. There, at one mean-value k-point, away from Γ, VASP relaxed 16 defect structures with PBEsol, and then, with r²SCAN, the best at each charge that the defect held. A relaxation stops, often at its first step in the second functional, once it is predicted to gain under 4 meV more in the first or 8 meV in the second, and that gain is counted. One that runs out of steps may have up to 50 meV left. The size correction (after Kumagai and Oba) uses a static permittivity of 18 to 49 by axis. Of two sites it is on the one that is lowest at a charge of −1, by 0.13 eV in PBEsol. Its other charges were started only there, and on another site its levels may differ.", "VASP then ran HSE06 on five of the defect's structures and on the perfect cell, with the atoms held. Those are the states that were stable in r²SCAN or might become so, and the hybrid hasn't tested any other charge. The valence-band top is the perfect cell's highest level, moved by r²SCAN's step from its k-point to the true top, and the gap of 5.1 eV is HSE06's by our DFT code.", "The study in r²SCAN has these doubts. The closed shell at a charge of +1 came out unstable beside a stable open one, from whose structure it wasn't started. So a lower form or spin of it may have been missed, and its energy and levels aren't settled. The hybrid ran only on its structures, so a level beside a charge of +1 isn't settled here either.", "As the Fermi level rises through the gap, the defect's charge seems to go from +3 to −1. (+3/−1) isn't settled, and came out 2.10 eV above the valence-band top and 3.03 eV below the conduction-band bottom. It takes more than one electron at once (negative U), and there the charge +2 lies 0.04 eV higher, +1 lies 0.41 eV higher and 0 lies 0.60 eV higher.", "Counting from the valence-band top, the study from r²SCAN's energies, in the same gap, has (+3/+2) at 1.89 eV; (+2/−1) at 2.01 eV. Not all of that study's levels are settled.", "At a charge of −1, it has 1 Ti at 1.85 Å and 3 Zr at 2.16 to 2.31 Å, where O had 1 Ti at 1.85 Å and 3 Zr at 2.20 to 2.44 Å. At a charge of +3, it has 2 O at 1.43 Å, 1 Ti at 2.00 Å and 1 Zr at 2.29 Å, where O had 1 Ti at 1.85 Å and 1 Zr at 2.20 Å, and lies 1.4 Å off the site."]}, "run_times": {"this_property": ["Our DFT code, r²SCAN single point (12 atoms, 75 k-points): 4 s on 4 vCPUs (AMD EPYC 9R45).", "Our DFT code, HSE06 single point with band energies (12 atoms, 75 k-points, bands at 6 k-points): 58 s on 16 vCPUs (AMD EPYC).", "Our DFT code, r²SCAN single point with band energies (12 atoms, 147 k-points, bands at 4 k-points): 7 s on 4 vCPUs (AMD EPYC).", "Our DFT code, r²SCAN DFPT Γ-point phonons, permittivity and Born charges with their ground state (12 atoms, 75 k-points, further k-points of its own for the field's response): 16 s on 16 vCPUs (Intel Xeon).", "pydefect, finite-size charge corrections, 21 runs: 2 to 3 s each on 4 vCPUs, summing to 53 s.", "Its runs, timed or not, include those on the perfect crystal, and the semilocal search for the defect's structures."]}}